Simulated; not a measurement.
{"formula": "RbVO2(SeO4)·3H2O", "space_group": "P2_1", "property": "surface energy and band edges", "of": {"face": "(0 1 1)", "terminations": ["H, with H at 0.41 Å and O at 0.52 Å beneath it as cut", "H, with O at 0.24 Å and RbO at 0.40 Å beneath it as cut"]}, "method": {"name": "r²SCAN on a slab", "program": "dft"}, "notes": ["The cut parts a slightly buckled plane of atoms, and a face that ends in the whole plane can have very different values.", "The cut breaks 9.2 Rb–O (2.89 to 3.26 Å) and 1.3 V–O (2.26 Å) bonds per nm², besides 5.3 H···O (1.77 to 2.19 Å) hydrogen bonds, for the two new faces together.", "The slab's two sides differ, so its energy and stress are their means, and any pair of numbers is in the order of the terminations.", "The slab is bare and stoichiometric. A learned potential (PET-OMat) chose its cut.", "The remaining notes are on the crystal's structure and ground state.", "In a chromate or an alkali metal's vanadate, the gap in r²SCAN can be too wide, as four were by 15 to 23% in our tests."], "caution": "Some of these results are doubtful; see the notes after them.", "structure": {"cell": {"a": 6.376, "b": 9.924, "c": 6.855, "beta": 108.15}, "sites": [["Rb", "2a", 0.1795, 0.0012, 0.1766], ["V", "2a", 0.1239, 0.3469, 0.3886], ["H", "2a", 0.0258, 0.114, 0.6453], ["H", "2a", 0.1872, 0.6162, 0.2774], ["H", "2a", 0.2771, 0.5522, 0.6913], ["H", "2a", 0.3201, 0.4205, 0.8134], ["H", "2a", 0.3925, 0.6782, 0.0878], ["H", "2a", 0.4739, 0.203, 0.6876], ["Se", "2a", 0.4188, 0.8511, 0.7336], ["O", "2a", 0.047, 0.297, 0.1531], ["O", "2a", 0.066, 0.5594, 0.294], ["O", "2a", 0.1655, 0.8778, 0.5705], ["O", "2a", 0.1863, 0.2073, 0.5236], ["O", "2a", 0.2191, 0.4607, 0.6898], ["O", "2a", 0.3773, 0.7112, 0.2157], ["O", "2a", 0.4313, 0.401, 0.415], ["O", "2a", 0.4525, 0.6916, 0.7909], ["O", "2a", 0.4686, 0.9469, 0.9338]], "relaxed_in": "r²SCAN", "starting_structure": "a calculated one from the Materials Project", "slab": {"atoms": 108, "thickness_A": 16.3, "surface_cell": {"a": 6.38, "b": 12.06, "gamma": 100.2}}}, "values": {"mean_surface_energy_J_per_m2": null, "ionisation_energy_eV": null, "electron_affinity_eV": null}, "ground_state": {"method": "r²SCAN", "program": "dft", "energy_above_hull_meV_per_atom": 1, "magnetic_order": "none"}, "notes_on_the_results": {"notes": ["As cut, the slab has an electric field inside, from a polar cut or from charge that passes between its sides, and it wasn't relaxed. Another termination of this face needn't have one. Such a field tilts a slab's levels, and makes its energy depend on its thickness. So its figures are unreliable, and none is given as a value."], "on_the_method": {"known_error": "None applies, since it gives no value."}}, "run_times": {"this_property": ["The learned potential PET-OMat, first guess at the structure, which DFT may not use (36 atoms): 12 s on 4 vCPUs (AMD EPYC).", "The learned potential PET-OMat, screening and relaxations of candidate slabs, 6 runs: from 1.8 min (at most 128 atoms, 1 face) to 11 min (at most 128 atoms, 12 faces) on 16 vCPUs (AMD EPYC), summing to 29 min.", "r²SCAN relaxation in a fixed cell, 8 runs (6 k-points, cell with vacuum): from 50 s (72 atoms, 9 steps) to 4.0 min (108 atoms, 16 steps) on 16 vCPUs (Intel Xeon), summing to 15 min.", "r²SCAN single point, 22 runs: from 11 s (36 atoms, 36 k-points) to 5.6 min (108 atoms, 72 k-points, cell with vacuum) on 16 vCPUs, summing to 21 min.", "r²SCAN single point with band energies, 4 runs (108 atoms, bands at 14 k-points, cell with vacuum): from 90 s (12 k-points) to 2.2 min (9 k-points) on 16 vCPUs (Intel Xeon), summing to 6.9 min.", "r²SCAN single point with band energies, 2 runs (36 atoms, bands at 1 k-point): 23 s (12 k-points) and 31 s (24 k-points) on 4 vCPUs (Intel Xeon).", "HSE06 single point with band energies (36 atoms, 12 k-points, bands at 1 k-point): 43 s on 16 vCPUs (Intel Xeon).", "HSE06 single point, 4 runs (72 atoms, 4 k-points, cell with vacuum): 64 s to 1.9 min each on 16 vCPUs (Intel Xeon), summing to 5.9 min.", "Together these used 21 vCPU-hours.", "These runs were for 7 cuts of its faces together."]}}